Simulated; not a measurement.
{"formula": "Mo2Ru6B", "space_group": "Fm-3m", "property": "Bader charges", "method": {"name": "r²SCAN, with Bader's analysis of the density", "program": "our DFT code", "known_error": "In our tests on over 100 crystals, our DFT code's and VASP's mean charges of an element differed by 0.01 e in the median, and by about 0.3 e at most, in perchlorates, where our DFT code's match a calculation with all the electrons."}, "notes": ["A Bader charge is not an oxidation state: in a salt it's usually smaller, and in an alloy it also counts how the atoms share the space.", "Our own script averages the atoms' charges, and gives any maximum of the density on a bond between two like atoms of a non-metal or metalloid to those atoms.", "Electrons between the atoms, as in an electride, count as an atom's unless the density has a maximum there."], "structure": {"cell": {"a": 7.822}, "sites": [["Mo", "8c", 0.25, 0.25, 0.25], ["Ru", "24e", 0.26, 0, 0], ["B", "4a", 0, 0, 0]], "relaxed_in": "r²SCAN", "starting_structure": "a calculated one from the Alexandria database"}, "values": {"mean_charges_e": {"Mo": 0.89, "Ru": -0.29, "B": -0.05}, "mean_basin_volumes_Å3": {"Mo": 13.4, "Ru": 14.5, "B": 5.7}}, "ground_state": {"method": "r²SCAN", "program": "our DFT code", "energy_above_hull_meV_per_atom": 59, "magnetic_order": "none"}, "run_times": {"this_property": ["Our DFT code, r²SCAN single point with Bader charges (9 atoms, 9×9×9 k-mesh): 41 s on 4 vCPUs (Intel Xeon)."]}}